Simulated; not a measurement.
{"formula": "Ba3V2O8", "space_group": "R-3m", "property": "the electronic and static permittivities, Born charges and optical vibrations at Γ", "method": {"name": "the dielectric response, starting from the crystal as relaxed in PBE+D3", "program": "our DFT code", "run_in": "PBE+D3", "as_run": ["Our DFT code calculated the response to a field and the vibrations at Γ by perturbation theory in PBE+D3, for the relaxed crystal."], "by_quantity": ["birefringence: PBE+D3, of the electrons alone, at long wavelengths; in size", "refractive index: PBE+D3, of the electrons alone, at long wavelengths"], "in_general": "Perturbation theory gives the electronic permittivity and, except in most magnets, the Born charges. Where it can't take the ground state's functional, another stands in. Harmonic vibrations give the ions' part. Against measurements, r²SCAN's electronic permittivity was typically 5% off (HSE06's 2%), at worst 31% high or 66% low, and the top frequency 3%. Across 120 crystals, r²SCAN's static permittivity was typically 4% off below 20, and 21% above. Our DFT code gives the electrons' response and force constants. A repeat uses VASP. Our own scripts take slopes where runs give only forces or Berry phases, impose symmetry and sum rules, find the modes, and apply Gonze and Lee's formulas."}, "notes": ["Our DFT code calculated the response to a field and the vibrations at Γ by perturbation theory in PBE+D3, for the relaxed crystal."], "values": {"electronic_permittivity": 3.93, "static_permittivity": 22.5, "refractive_index": 1.982, "birefringence": 0.012, "lowest_optical_vibration_at_Γ_in_cm⁻¹": 37, "highest_vibration_at_Γ_without_the_longitudinal_shift_in_cm⁻¹": 850, "highest_vibration_at_Γ_with_the_longitudinal_shift_in_cm⁻¹": 911}, "structure": {"cell": {"a": 5.79, "c": 21.294}, "sites": [["Ba", "3a", 0, 0, 0], ["Ba", "6c", 0, 0, 0.2052], ["V", "6c", 0, 0, 0.407], ["O", "6c", 0, 0, 0.3269], ["O", "18h", 0.1619, 0.8381, 0.5656]], "relaxed_in": "PBE+D3", "starting_structure": "a measured one from the Crystallography Open Database"}, "notes_on_the_results": {"notes": ["Electronic permittivity ε∞, with the ions held: 3.91 in the plane of a and b and 3.96 along c, with a mean of 3.93. Well below the gap and above the vibrations, the mean gives a refractive index of 1.982, and the birefringence is 0.012, with the higher index for a field along c.", "Born charges in e, as means over directions: Ba1 +2.78 (principal values +2.48, +2.93 and +2.93), Ba2 +3.09 (principal values +2.85, +2.85 and +3.57), V +3.28, O1 −1.81 (principal values −3.52, −0.96 and −0.96), O2 −1.98 (principal values −3.32, −1.33 and −1.31).", "Static permittivity, with the ions free and the cell held: 28.3 in the plane of a and b and 11.1 along c, with a mean of 22.5. Of the 18.6 that the ions add to the mean, 8.22 comes from the vibration at 37 cm⁻¹ (kinetic energy 66% Ba and 32% O), 6.23 from that at 97 cm⁻¹ (52% Ba, 36% O and 12% V) and 1.95 from that at 160 cm⁻¹ (37% Ba, 34% O and 30% V). The polar vibrations' mean frequency, weighted by what each adds and taken over inverse squares, is 52 cm⁻¹.", "Optical vibrations at Γ, without the longitudinal shift, run from 37 to 850 cm⁻¹, and number 36. The lowest one's kinetic energy is 66% Ba and 32% O, and the highest one's 93% O. With the field that a long polar wave brings, the highest frequency in any direction is 911 cm⁻¹, and that vibration's kinetic energy is 73% O and 27% V."]}, "run_times": {"this_calculation": ["Our DFT code, PBE+D3 DFPT Γ-point phonons, permittivity and Born charges with their ground state (13 atoms, 4×4×4 k-mesh, 4×4×4 k-mesh for the field's response in a reduced basis, 384-point k-mesh for the sum of the electric susceptibility): 54 s on 16 vCPUs (AMD EPYC)."]}}